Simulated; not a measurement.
{"formula": "FeSO4·4H2O", "space_group": "P2_1/c", "property": "refractive index and optical absorption", "method": {"name": "r²SCAN+U+rVV10 by independent particles, moved to HSE06's gap, without excitons, local fields, phonons or spin–orbit coupling", "program": "dft", "known_error": "We have no test on magnets, and in our tests on 54 other crystals with direct gaps over 1.2 eV, it missed the refractive index measured below the gap by 3% on average."}, "notes": ["In a magnet one shift for all transitions is crude, and those within an ion's own shell, which colour many such crystals, are missing.", "The onsets share the error of HSE06's gap. In our tests on 44 magnetic insulators of 3d metals, HSE06 missed the measured gap, mostly an edge of absorption, by 0.7 eV on average, and was usually too wide.", "The remaining notes are on the crystal's structure and ground state.", "In our tests on oxides, the gap in r²SCAN with a U missed measured ones by 0.5 eV on average, and was about as often too wide as too narrow.", "r²SCAN+U+rVV10 can choose the wrong magnetic order, or give one to a crystal that really has none."], "caution": "Some of these results are doubtful; see the notes after them.", "structure": {"cell": {"a": 5.855, "b": 13.439, "c": 9.88, "beta": 127.1}, "sites": [["Fe", "4e", 0.1497, 0.1019, 0.2201], ["H", "4e", 0.0377, 0.7635, 0.2133], ["H", "4e", 0.132, 0.5154, 0.1695], ["H", "4e", 0.097, 0.0879, 0.4756], ["H", "4e", 0.1346, 0.193, 0.7233], ["H", "4e", 0.3361, 0.6808, 0.0447], ["H", "4e", 0.3708, 0.0876, 0.042], ["H", "4e", 0.3587, 0.5971, 0.9408], ["H", "4e", 0.4865, 0.1833, 0.1557], ["S", "4e", 0.3767, 0.6118, 0.6768], ["O", "4e", -0.0177, 0.075, 0.3541], ["O", "4e", 0.0273, 0.2491, 0.2181], ["O", "4e", 0.2427, 0.5535, 0.7405], ["O", "4e", 0.2724, 0.5745, 0.5072], ["O", "4e", 0.3067, 0.7176, 0.6708], ["O", "4e", 0.3194, 0.1407, 0.0853], ["O", "4e", 0.3067, 0.098, 0.7054], ["O", "4e", 0.4287, 0.6182, 0.0547]], "relaxed_in": "r²SCAN+U+rVV10 (U = 2.5 eV on Fe)", "starting_structure": "a measured one from the Crystallography Open Database"}, "values": {"refractive_index_at_long_wavelengths": 1.57, "electronic_permittivity": 2.47, "refractive_index_at_589_nm": 1.58, "refractive_index_at_589_nm_by_polarisation": {"perpendicular to the bc plane": 1.57, "along c": 1.59, "along b": 1.59}, "birefringence_at_long_wavelengths": 0.019, "birefringence_at_589_nm": 0.019, "abbe_number": 70, "onset_of_direct_absorption_at_1_per_μm_eV": 6.66, "onset_above_band_gap_eV": 2.3, "onset_of_direct_absorption_at_10_per_μm_eV": 7.71, "direct_absorption_at_589_nm_per_μm": 0, "efficiency_of_an_ideal_solar_cell_0.5_μm_thick_by_direct_absorption_percent": 0.0}, "measured": ["Measured: refractive index 1.533 (at 589 nm)."], "ground_state": {"method": "r²SCAN+U+rVV10", "program": "dft", "energy_above_hull_meV_per_atom": 0, "magnetic_order": "antiferromagnetic", "kind_of_order_is_decided_in_this_method": false}, "notes_on_the_results": {"notes": ["Every transition is moved up by 0.73 eV, which makes the least direct gap 4.36 eV, as in HSE06. That is also its band gap.", "The transition across r²SCAN+U+rVV10's least direct gap, at Γ, is forbidden or nearly so: its Kane energy 2|p|²/m is under 0.01 eV. No transition at that point up to 3.0 eV higher has a mean Kane energy of 1 eV.", "Direct absorption that is under 1 per μm, but can still matter in a thick piece, begins at the least direct gap of 4.36 eV.", "Some polarisation reaches 1 per μm at 5.96 eV, but from 5.97 to 6.54 eV none does, and only at 6.67 eV do they all. The first polarisation lies at 57° from a and the last at 24° from c, 86° apart. In between, the strongest absorption falls back to 0.15 per μm, at 6.14 eV.", "Up to 11 eV, the mean ε₂, smoothed by 0.1 eV, has peaks of 0.72 at 7.8 eV and 2.6 at 10.6 eV.", "A weaker band lies below the main absorption, and the onset at 1 per μm may be either's.", "The remaining notes are on the crystal's structure and ground state.", "The magnetic order is undecided, since the lowest states are too close to rank with confidence."]}, "run_times": {"this_property": ["HSE06 single point with band energies (72 atoms, 12 k-points, bands at 7 k-points, spin-polarised): 3.0 min on 32 vCPUs (Intel Xeon).", "r²SCAN+U+rVV10 single point with independent-particle optics (72 atoms, 84 k-points, 336 bands, k·p interpolation between the k-points, spin-polarised): 12 min on 16 vCPUs (Intel Xeon).", "r²SCAN+U+rVV10 single point with independent-particle optics (72 atoms, 84 k-points, 1 k-point for the optics, 124 empty bands, spin-polarised): 9.7 min on 16 vCPUs (Intel Xeon).", "Together these used 7.4 vCPU-hours."]}}